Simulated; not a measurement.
{"formula": "Zr4ZnGa3", "space_group": "Pmm2", "property": "electric field gradients and quadrupole couplings", "method": {"name": "r²SCAN", "program": "dft", "known_error": "In our tests on 74 crystals, 83 quadrupole couplings of various elements lay typically 10% from the measured ones, and within 25% four times in five, though small ones can be far off."}, "notes": ["The gradients are for atoms at rest. Vzz is the tensor's principal value of largest size. A coupling is the size of eQVzz/h, for the isotope's tabulated quadrupole moment Q (Stone, IAEA, INDC(NDS)-0833, 2021). A site's number counts its element's sites in the structure's order."], "caution": "Some of these results are doubtful; see the notes after them.", "values": {"sites": {"Zr1": {"Vzz_1e21_V_per_m2": 2.11, "asymmetry": 0.96, "isotope": "91Zr", "quadrupole_coupling_size_MHz": 8.97, "highest_NQR_line_MHz": 2.39}, "Zr2": {"Vzz_1e21_V_per_m2": -1.32, "asymmetry": 0.87, "isotope": "91Zr", "quadrupole_coupling_size_MHz": 5.63, "highest_NQR_line_MHz": 1.52}, "Zr3": {"Vzz_1e21_V_per_m2": 1.92, "asymmetry": 0.77, "isotope": "91Zr", "quadrupole_coupling_size_MHz": 8.16, "highest_NQR_line_MHz": 2.24}, "Zr4": {"Vzz_1e21_V_per_m2": 1.71, "asymmetry": 0.09, "isotope": "91Zr", "quadrupole_coupling_size_MHz": 7.28, "highest_NQR_line_MHz": 2.18}, "Zn": {"Vzz_1e21_V_per_m2": 2.39, "asymmetry": 0.36, "isotope": "67Zn", "quadrupole_coupling_size_MHz": 7.05, "highest_NQR_line_MHz": 2.06}, "Ga1": {"Vzz_1e21_V_per_m2": 2.5, "asymmetry": 0.96, "Vzz_axis": "along a", "isotope": "69Ga", "quadrupole_coupling_size_MHz": 10.3, "highest_NQR_line_MHz": 5.91}, "Ga2": {"Vzz_1e21_V_per_m2": 2.56, "asymmetry": 0.5, "Vzz_axis": "along a", "isotope": "69Ga", "quadrupole_coupling_size_MHz": 10.6, "highest_NQR_line_MHz": 5.49}, "Ga3": {"Vzz_1e21_V_per_m2": 2.65, "asymmetry": 0.98, "isotope": "69Ga", "quadrupole_coupling_size_MHz": 11.0, "highest_NQR_line_MHz": 6.28}}}, "structure": {"cell": {"a": 3.81, "b": 3.937, "c": 10.251}, "sites": [["Zr", "1a", 0, 0, 0], ["Zr", "1b", 0, 0.5, 0.4998], ["Zr", "1c", 0.5, 0, 0.2872], ["Zr", "1d", 0.5, 0.5, 0.7875], ["Zn", "1a", 0, 0, 0.7226], ["Ga", "1b", 0, 0.5, 0.224], ["Ga", "1c", 0.5, 0, 0.5643], ["Ga", "1d", 0.5, 0.5, 0.0636]], "relaxed_in": "r²SCAN", "starting_structure": "a calculated one from the Alexandria database"}, "ground_state": {"method": "r²SCAN", "program": "dft", "energy_above_hull_meV_per_atom": 28, "magnetic_order": "none"}, "notes_on_the_results": {"notes": ["By Löwdin's projections, Ga1's p orbital along the axis of Vzz holds 0.78 electrons, and the two across it 0.91 each on average; Ga2's p orbital along the axis of Vzz holds 0.94 electrons, and the two across it 1.00 each on average; Ga3's p orbital along the axis of Vzz holds 0.79 electrons, and the two across it 0.91 each on average. These counts move charge from anions to cations, so they compare only between sites with like neighbours, and to about 0.03 electron. In our tests an imbalance of under 0.2 electron followed the gradient poorly.", "At Zr1, Zr2, Zr3, Zr4 and Zn, a coarser mesh of k-points may change the gradient by up to a quarter, or by 0.04 × 10²¹ V/m² where it is small.", "Where the asymmetry is near 1, Vzz's sign and axis say little."]}, "run_times": {"this_property": ["r²SCAN single point with electric field gradients, 2 runs (8 atoms): 23 s (1,152 k-points) and 38 s (2,652 k-points) on 16 vCPUs (AMD EPYC).", "r²SCAN single point (8 atoms, 616 k-points): 55 s on 4 vCPUs (AMD EPYC).", "Together these used 20 vCPU-minutes."]}}